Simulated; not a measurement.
{"formula": "NiPt3", "space_group": "Pm-3m", "property": "magnetic moments under pressure", "method": {"name": "r²SCAN, from cells of slightly less and more volume with the shape and atoms relaxed, at 0 K", "program": "dft", "known_error": "In our tests of r²SCAN on three strongly magnetic metals, the net moment's fall with pressure was within 12% of the measured one in two of them, but three times too small in YFe₂, and in 29 crystals whose d ln m/d ln V was 1 or more, another meta-GGA found no magnetic order in half, and typically differed by a factor of two in the rest."}, "notes": ["The values leave out spin–orbit coupling.", "The remaining notes are on the crystal's structure and ground state.", "r²SCAN can give a metal moments that are too large, or that the real one lacks, and can choose the wrong order."], "values": {"log_moment_slope_with_log_volume": 0.92, "hydrostatic_bulk_modulus_GPa": 253}, "structure": {"cell": {"a": 3.851}, "sites": [["Ni", "1a", 0, 0, 0], ["Pt", "3c", 0, 0.5, 0.5]], "relaxed_in": "r²SCAN", "starting_structure": "a calculated one from the Materials Project"}, "ground_state": {"method": "r²SCAN", "program": "dft", "energy_above_hull_meV_per_atom": 13, "magnetic_order": "antiferromagnetic"}, "notes_on_the_results": {"notes": ["With 2% less and more volume (steps of 0.02 in ln V), and the shape and atoms relaxed, in the same magnetic order, the pressure changes by +5.32 and −4.79 GPa, which is a bulk modulus of 253 GPa.", "The integral of the spin density's size, which is 0.35 μB per atom, changes by −1.90% when squeezed and by +1.77% when stretched, so d ln m/d ln V is 0.92.", "The remaining notes are on the crystal's structure and ground state.", "Another structure of this formula, one built by analogy with a form of CoPt₃, in space group R-3m, lies 10 meV per atom below the crystal."]}, "run_times": {"this_property": ["r²SCAN relaxation in a fixed cell, 3 runs (8 atoms, 9×9×9 k-mesh, spin-polarised, 1 step): 5 to 7 s each on 16 vCPUs (AMD EPYC), summing to 18 s."]}}